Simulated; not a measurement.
{"formula": "RuBr3", "space_group": "P6_3/mcm", "property": "Mössbauer parameters", "of": {"nucleus": "99Ru"}, "method": {"name": "r²SCAN+rVV10", "program": "dft", "known_error": "In our tests its isomer shifts missed 11 measured ones by 0.06 mm/s on average, of a range of 1.9."}, "notes": ["The parameters are for atoms at rest. Velocities are for the γ ray of 89.4 keV. The coupling is eQVzz, for the excited level's tabulated quadrupole moment Q of +231 mb (Stone, IAEA, INDC(NDS)-0833, 2021).", "The hyperfine field rests on the calculated magnetic order, leaves out its orbital and dipolar parts, which can be as large, and isn't given as a value. In our tests on two oxides, with parallel spins, it was 0.9 and 2.9 times the measured one.", "The isomer shift is against Ru metal, from the density at the nucleus by a straight line that is fitted to the measured shifts of 11 sites. Four of those are complex ions, which we calculated in salts of our own choice. We haven't compared this nucleus's calculated couplings with measured ones.", "The gradients are those of the magnetic state, whose order, uneven filling of the orbitals or slight distortion can give a site a gradient or an asymmetry that the structure's symmetry forbids.", "The remaining notes are on the crystal's structure and ground state.", "A measured crystal that otherwise matches it is reported with a distortion to a lower symmetry, which the calculated one lacks.", "Without a U, r²SCAN+rVV10 can turn an insulating oxide or halide with moments into a metal.", "r²SCAN+rVV10 can give a metal moments that are too large, or that the real one lacks, and can choose the wrong order."], "values": {"sites": {"Ru": {"isomer_shift_mm_per_s": -0.68, "quadrupole_coupling_mm_per_s": 0.7, "Vzz_1e21_V_per_m2": 8.97, "asymmetry": 0, "Vzz_axis": "along c", "contact_hyperfine_field_T": null}}}, "structure": {"cell": {"a": 6.435, "c": 5.809}, "sites": [["Ru", "2b", 0, 0, 0], ["Br", "6g", 0.3154, 0, 0.25]], "relaxed_in": "r²SCAN+rVV10", "starting_structure": "a calculated one from the Materials Project"}, "ground_state": {"method": "r²SCAN+rVV10", "program": "dft", "energy_above_hull_meV_per_atom": 0, "magnetic_order": "ferromagnetic"}, "notes_on_the_results": {"notes": ["At Ru the calculation gives a contact hyperfine field of −4.5 T, counted as positive along the crystal's net spin moment.", "By Löwdin's projections, Ru's d orbitals hold 7.05 electrons, and dxy + dx²−y² − (dxz + dyz)/2 − dz² is +0.25, with z along the axis of Vzz. These counts move charge from anions to cations, so they compare only between sites with like neighbours, and to about 0.03 electron. A positive imbalance makes Vzz more positive, but uneven p orbitals, which aren't counted, often outweigh it."]}, "run_times": {"this_property": ["r²SCAN+rVV10 single point with electric field gradients, 2 runs (8 atoms, spin-polarised): 21 s (1,100 k-points) and 64 s (2,366 k-points) on 16 vCPUs (AMD EPYC).", "r²SCAN+rVV10 single point (8 atoms, 576 k-points, spin-polarised): 19 s on 16 vCPUs (AMD EPYC).", "Together these used 28 vCPU-minutes."]}}